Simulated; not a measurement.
{"formula": "Mg8Pt2Ag", "space_group": "C2/m", "property": "plasma frequency and Fermi velocity", "method": {"name": "r²SCAN", "program": "The DFT code and BoltzTraP2 26.3.1", "known_error": "In our tests on 28 metals, its plasma frequencies missed the measured ones by 13% in the median and were mostly too high, most of all in the magnets Fe and FeSn, at 1.7 and 2.6 times the measured."}, "notes": ["BoltzTraP2 interpolated the bands from 2010 irreducible k-points. The sums over the Fermi surface are at 300 K, without spin–orbit coupling. The plasma frequency is Drude's, unscreened. All electrons are taken to have one mean free path λ, which isn't calculated. Correlations that make electrons heavier are left out."], "values": {"plasma_frequency_eV": 5.44, "rms_fermi_velocity_1e5_m_per_s": 8.29, "resistivity_times_mean_free_path_1e-16_ohm_m2": 14.5, "lowest_plasma_frequency_eV": 4.64, "highest_plasma_frequency_eV": 5.82, "resistivity_times_mean_free_path_along_best_axis_1e-16_ohm_m2": 12.9, "resistivity_times_mean_free_path_along_worst_axis_1e-16_ohm_m2": 18.9}, "structure": {"cell": {"a": 8.011, "b": 11.667, "c": 4.921, "beta": 104}, "sites": [["Mg", "4g", 0, 0.2432, 0], ["Mg", "4i", 0.3692, 0, 0.1812], ["Mg", "8j", 0.1909, 0.1299, 0.5807], ["Pt", "4h", 0, 0.3204, 0.5], ["Ag", "2a", 0, 0, 0]], "relaxed_in": "r²SCAN", "starting_structure": "a calculated one from the Alexandria database"}, "ground_state": {"method": "r²SCAN", "program": "dft", "energy_above_hull_meV_per_atom": 89, "magnetic_order": "none"}, "notes_on_the_results": {"notes": ["The plasma frequency is 5.82 eV along b, 5.77 at 19° from [10−1] and 4.64 at 8° from [101], with a root mean square of 5.44. On their own k-mesh, these sums have 0.33 states per eV and atom at the Fermi level.", "The resistivity times λ is 12.9 × 10⁻¹⁶ Ω m² along b, 13.1 at 20° from [10−1] and 18.9 at 8° from [101], with a harmonic mean of 14.5."]}, "run_times": {"this_property": ["r²SCAN single point with band energies, 8 runs (11 atoms, 200 k-points): from 6 s (bands at 109 k-points) to 26 s (bands at 1,005 k-points) on 16 vCPUs, summing to 2.2 min.", "BoltzTraP2, band interpolation and Boltzmann transport, 4 runs (11 atoms, 7 bands): from 11 s (109 irreducible k-points) to 37 s (2,010 irreducible k-points) on 4 vCPUs (AMD EPYC), summing to 75 s.", "Together these used 40 vCPU-minutes."]}}